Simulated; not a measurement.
{"material": "amorphous Lu₀.₇Zr₀.₃O₁.₆₅ on monolayer MoSe₂", "family": "amorphous insulators on monolayer channels", "design": {"channel": "MoSe2", "host": "Lu", "guest": "Zr", "share": 0.3, "nitrogen": 0}, "what": "one cell of amorphous Lu₀.₇Zr₀.₃O₁.₆₅", "formula": "Lu26Zr11O61", "method": "Quenched from the melt with the learned potential PET-MAD, which also gave the vibrations, and relaxed with its cell in r²SCAN (our DFT code). The gap with vibrations is from one snapshot, so its difference from the gap at rest is noisy. A gap is at Γ. It passes over one filled level for every 20 anions, and up to as many empty ones that are spread over fewer than ten atoms. The optical permittivity is from r²SCAN in VASP.", "check_against_measurements": {"summary": "This method failed its check, against 20 barriers for holes by photoemission on MoS₂ and WS₂ of one or more layers. A change of insulator was 1.31 eV off (root mean square), where 0.5 was allowed and predicting no change gives 1.28. The values were 1.0 eV off, and the worst, one each of TiO₂ and ZnO, 2.5 eV. Three changes of channel on silica were 0.95 eV off, against 0.57. Six conduction edges by internal photoemission were from 0.4 eV too low to 1.4 eV too high. These figures are from before hydrogen was tethered to the anions in the melt. The channel's gap, which the barrier for electrons subtracts, is unchecked, as are the density, the permittivity and the bonds.", "properties": {}}, "caveats": ["By our own rule, a cell is partly crystallised if its cations' strongest Bragg peak is over half a perfect crystal's. Glassy ones have 0.15 to 0.4 of it, and some lie between.", "The hybrid's gaps of these glasses can miss those of real films by about 2 eV either way. Silica's is 9.9 eV against a measured 8.9 (Afanas'ev and Stesmans, 2000)."], "quench_ps": 14.4, "partly_crystallised": false, "density_g_cm3": 8.157, "optical_permittivity_zz": 3.996, "gap_ev": {"r2scan": 4.06, "hse06": 5.177, "dielectric_dependent_pbe0": 5.921, "dielectric_dependent_pbe0_with_vibrations": 5.781}, "cations": {"Lu": {"anions_around": 6.462, "median_bond_angstrom": 2.259}, "Zr": {"anions_around": 6.091, "median_bond_angstrom": 2.106}}, "largest_force_left_ev_angstrom": 0.044, "structure_from_learned_potential": {"lattice_angstrom": [[10.978, 0.0, 0.0], [0.0, 10.978, 0.0], [0.0, 0.0, 10.978]], "sites_fractional": [["Lu", 0.6071, 0.5208, 0.3057], ["Lu", 0.5366, 0.5907, 0.9325], ["Lu", 0.4745, 0.9902, 0.1497], ["Zr", 0.3689, 0.6619, 0.2022], ["Zr", 0.8819, 0.4366, 0.4304], ["O", 0.332, 0.2756, 0.346], ["O", 0.2419, 0.4668, 0.1596], ["Lu", 0.2299, 0.4413, 0.3654], ["O", 0.0986, 0.1814, 0.5219], ["O", 0.1967, 0.7301, 0.5687], ["O", 0.6975, 0.4669, 0.4726], ["O", 0.8542, 0.5988, 0.0538], ["O", 0.6432, 0.9302, 0.093], ["Lu", 0.4154, 0.1376, 0.4681], ["O", 0.1591, 0.0862, 0.8732], ["O", 0.9068, 0.8271, 0.7835], ["O", 0.6114, 0.3745, 0.1771], ["O", 0.9911, 0.091, 0.044], ["Zr", 0.5765, 0.2962, 0.9789], ["O", 0.4421, 0.4276, 0.9988], ["Zr", 0.7532, 0.6796, 0.7362], ["O", 0.8175, 0.5019, 0.261], ["Lu", 0.3605, 0.1178, 0.864], ["O", 0.8674, 0.2533, 0.4398], ["Lu", 0.0297, 0.1751, 0.3373], ["O", 0.2979, 0.9372, 0.7521], ["Lu", 0.2712, 0.8064, 0.8987], ["Lu", 0.0258, 0.5882, 0.2041], ["O", 0.4669, 0.7421, 0.534], ["O", 0.197, 0.6873, 0.2731], ["O", 0.1929, 0.4875, 0.547], ["O", 0.9437, 0.3723, 0.0066], ["O", 0.5628, 0.6304, 0.1294], ["O", 0.7377, 0.2271, 0.048], ["O", 0.5381, 0.0452, 0.3259], ["Zr", 0.9546, 0.7174, 0.9506], ["Lu", 0.1653, 0.8396, 0.4012], ["O", 0.8581, 0.0893, 0.2783], ["O", 0.2051, 0.1835, 0.1168], ["O", 0.412, 0.7036, 0.7834], ["Lu", 0.6882, 0.9117, 0.8955], ["O", 0.6945, 0.4444, 0.9437], ["O", 0.0437, 0.3764, 0.3142], ["O", 0.7547, 0.2957, 0.7136], ["Lu", 0.2259, 0.3595, 0.6978], ["Lu", 0.247, 0.5088, 0.963], ["Lu", 0.9291, 0.2177, 0.625], ["Lu", 0.9752, 0.9931, 0.8695], ["O", 0.5262, 0.002, 0.8315], ["O", 0.5796, 0.2214, 0.532], ["Lu", 0.8704, 0.409, 0.8206], ["O", 0.255, 0.3229, 0.8918], ["O", 0.3227, 0.946, 0.0276], ["O", 0.7906, 0.0635, 0.8447], ["O", 0.4121, 0.5404, 0.332], ["O", 0.4067, 0.4485, 0.6404], ["Lu", 0.3549, 0.3046, 0.1542], ["Lu", 0.7168, 0.1106, 0.4137], ["Zr", 0.1531, 0.0065, 0.093], ["O", 0.9154, 0.5979, 0.8016], ["O", 0.7383, 0.9075, 0.4432], ["O", 0.6806, 0.8499, 0.7013], ["O", 0.792, 0.0779, 0.5896], ["O", 0.8473, 0.7075, 0.582], ["Lu", 0.8098, 0.0578, 0.1023], ["Zr", 0.8643, 0.909, 0.6105], ["Lu", 0.6441, 0.1263, 0.71], ["Zr", 0.7893, 0.4114, 0.1007], ["O", 0.2708, 0.9857, 0.4889], ["O", 0.5237, 0.248, 0.8115], ["O", 0.4579, 0.166, 0.0521], ["O", 0.0038, 0.0254, 0.6795], ["O", 0.9882, 0.599, 0.4149], ["O", 0.0303, 0.2954, 0.7773], ["O", 0.353, 0.6688, 0.0144], ["O", 0.2052, 0.5615, 0.7702], ["O", 0.0947, 0.6211, 0.0161], ["Lu", 0.7311, 0.7409, 0.1267], ["Lu", 0.5978, 0.3955, 0.6254], ["Lu", 0.0413, 0.6084, 0.6125], ["Zr", 0.3356, 0.6182, 0.6293], ["O", 0.6667, 0.7196, 0.3251], ["O", 0.1275, 0.9901, 0.2675], ["O", 0.0945, 0.8594, 0.9651], ["O", 0.6313, 0.5525, 0.7385], ["O", 0.9891, 0.8747, 0.4776], ["O", 0.6864, 0.7187, 0.9172], ["Lu", 0.8548, 0.7504, 0.3876], ["Lu", 0.0891, 0.2498, 0.9609], ["O", 0.924, 0.7529, 0.2135], ["Lu", 0.4741, 0.8708, 0.6892], ["O", 0.3123, 0.1782, 0.6641], ["Zr", 0.5567, 0.8536, 0.4134], ["Zr", 0.1858, 0.0471, 0.6355], ["O", 0.5288, 0.9891, 0.552], ["O", 0.8539, 0.8737, 0.0118], ["O", 0.9362, 0.4368, 0.6073], ["O", 0.4288, 0.8278, 0.267]]}, "structure_after_r2scan": {"lattice_angstrom": [[10.567, 0.144, 0.202], [0.144, 11.191, 0.075], [0.202, 0.075, 11.245]], "sites_fractional": [["Lu", 0.6077, 0.5277, 0.2994], ["Lu", 0.5442, 0.5925, 0.9403], ["Lu", 0.4571, 0.9965, 0.1678], ["Zr", 0.3666, 0.6697, 0.1992], ["Zr", 0.8904, 0.4289, 0.4201], ["O", 0.3265, 0.275, 0.3394], ["O", 0.219, 0.4775, 0.1612], ["Lu", 0.2222, 0.4422, 0.3752], ["O", 0.1024, 0.1583, 0.5198], ["O", 0.2131, 0.6926, 0.5437], ["O", 0.697, 0.4683, 0.4558], ["O", 0.8554, 0.6086, 0.0562], ["O", 0.6272, 0.9345, 0.0962], ["Lu", 0.4085, 0.1425, 0.4737], ["O", 0.1619, 0.0842, 0.8522], ["O", 0.9102, 0.8269, 0.7798], ["O", 0.6226, 0.3873, 0.1741], ["O", 0.9825, 0.0877, 0.0359], ["Zr", 0.5817, 0.3007, 0.9905], ["O", 0.4387, 0.4301, 0.0091], ["Zr", 0.7532, 0.6846, 0.7327], ["O", 0.835, 0.4999, 0.2542], ["Lu", 0.3586, 0.1309, 0.8937], ["O", 0.8632, 0.2483, 0.4431], ["Lu", 0.0331, 0.1633, 0.3452], ["O", 0.2644, 0.8916, 0.7356], ["Lu", 0.2721, 0.8079, 0.9075], ["Lu", 0.0315, 0.6032, 0.1916], ["O", 0.4786, 0.7487, 0.5394], ["O", 0.1903, 0.7149, 0.2551], ["O", 0.168, 0.4414, 0.5534], ["O", 0.954, 0.3886, 0.9875], ["O", 0.5666, 0.6393, 0.1316], ["O", 0.7523, 0.2369, 0.0503], ["O", 0.5363, 0.0454, 0.3317], ["Zr", 0.9466, 0.7201, 0.9388], ["Lu", 0.1915, 0.8426, 0.4063], ["O", 0.8552, 0.0878, 0.2758], ["O", 0.2002, 0.173, 0.0976], ["O", 0.4332, 0.7064, 0.7889], ["Lu", 0.6687, 0.9103, 0.8986], ["O", 0.6966, 0.4473, 0.945], ["O", 0.0508, 0.3526, 0.321], ["O", 0.7493, 0.2881, 0.7164], ["Lu", 0.2413, 0.3567, 0.7032], ["Lu", 0.2446, 0.5085, 0.9631], ["Lu", 0.9286, 0.2167, 0.6223], ["Lu", 0.9666, 0.9896, 0.8683], ["O", 0.5004, 0.9996, 0.8286], ["O", 0.5755, 0.2264, 0.5345], ["Lu", 0.8601, 0.4164, 0.807], ["O", 0.2522, 0.322, 0.9013], ["O", 0.32, 0.9491, 0.0309], ["O", 0.7717, 0.0602, 0.853], ["O", 0.4033, 0.5456, 0.3235], ["O", 0.4172, 0.4562, 0.6275], ["Lu", 0.3278, 0.3056, 0.1523], ["Lu", 0.7152, 0.106, 0.4236], ["Zr", 0.1403, 0.9988, 0.0982], ["O", 0.9217, 0.5991, 0.7948], ["O", 0.7461, 0.905, 0.4475], ["O", 0.6784, 0.8538, 0.7052], ["O", 0.791, 0.0754, 0.5944], ["O", 0.858, 0.7082, 0.5818], ["Lu", 0.7967, 0.062, 0.1062], ["Zr", 0.8695, 0.9081, 0.6097], ["Lu", 0.6324, 0.1274, 0.7142], ["Zr", 0.8004, 0.4222, 0.0958], ["O", 0.2902, 0.977, 0.5053], ["O", 0.5192, 0.244, 0.8353], ["O", 0.4606, 0.1721, 0.0697], ["O", 0.9983, 0.0251, 0.6838], ["O", 0.0042, 0.5859, 0.405], ["O", 0.0316, 0.2978, 0.7659], ["O", 0.3553, 0.6659, 0.0148], ["O", 0.2195, 0.5549, 0.767], ["O", 0.0996, 0.6378, 0.001], ["Lu", 0.7318, 0.7537, 0.1338], ["Lu", 0.6147, 0.3983, 0.6124], ["Lu", 0.0432, 0.5913, 0.6055], ["Zr", 0.3533, 0.6242, 0.6439], ["O", 0.6697, 0.7246, 0.3276], ["O", 0.1451, 0.9937, 0.2717], ["O", 0.0888, 0.8654, 0.9703], ["O", 0.6536, 0.5407, 0.7368], ["O", 0.003, 0.8722, 0.4784], ["O", 0.6956, 0.7183, 0.9132], ["Lu", 0.8643, 0.7501, 0.3916], ["Lu", 0.0761, 0.2435, 0.947], ["O", 0.9192, 0.7626, 0.2146], ["Lu", 0.4637, 0.8806, 0.6824], ["O", 0.3211, 0.1738, 0.6662], ["Zr", 0.5582, 0.8592, 0.4166], ["Zr", 0.1884, 0.0444, 0.6512], ["O", 0.539, 0.9976, 0.5537], ["O", 0.8446, 0.8758, 0.0075], ["O", 0.9106, 0.439, 0.6003], ["O", 0.4185, 0.8307, 0.2802]]}, "run_times": ["r²SCAN and HSE06 on the channel in our DFT code, 2 runs (3 to 12 atoms): 10 to 58 s each on 16 vCPUs (AMD EPYC).", "melt, quench and vibrations of the glass with PET-MAD, 6 runs (98 atoms): 1,719 to 1,880 s each on 4 vCPUs (AMD EPYC).", "r²SCAN relaxation of the glass in our DFT code, 6 runs (98 atoms): 248 to 1,108 s each on 16 vCPUs (AMD EPYC, Intel Xeon).", "levels of the glass in our DFT code, once with HSE06 and twice with dielectric-dependent PBE0, 6 runs (98 atoms): 368 to 1,515 s each on 16 vCPUs (AMD EPYC, Intel Xeon).", "melt and quench of the film with PET-MAD, 16 runs (126 atoms): 690 to 2,438 s each on 4 vCPUs (AMD EPYC, Intel Xeon).", "relaxation of the sheet on the film with PET-MAD and D3, 16 runs (162 atoms): 338 to 727 s each on 4 vCPUs (AMD EPYC).", "r²SCAN+rVV10 relaxation of the stack in our DFT code, 16 runs (162 atoms): 112 to 568 s each on 16 vCPUs (AMD EPYC, Intel Xeon)."]}